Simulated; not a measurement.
{"formula": "NdYbSe3", "space_group": "Cmcm", "property": "orbital make-up of the electronic states", "method": {"name": "r²SCAN+rVV10, with Löwdin's projections of the states", "program": "our DFT code", "known_error": "In our tests on 61 crystals, our DFT code and VASP agreed within 0.05 eV on a centre and 1 point on a share nine times in ten, but another choice of orbitals often changes a share by 10 to 60% of itself, and typically moves a centre by 0.1 eV, or by 0.3 for an early metal's d and 0.7 for a metal's p."}, "notes": ["Our DFT code projects the states on free atoms' orbitals, made orthogonal by Löwdin's method, and our own script averages over energy, so counts and shares are approximate.", "A shell's centre is the mean energy of the middle 80% of its filled states, over all its element's atoms, and its marks are the means around their 10% and 90% points. Its count includes its share of the bonds, so a formally empty shell has one too.", "Energies are from the Fermi level, and states are counted down to −12 eV, or −17 for Nd 5d, Yb 5d and Se 4p. A shell may have gaps between its marks, so its centre is a mean and needn't be a level. Weight in a distant band can pull a mark far out, and the centre too.", "Densities of states are of both spins, and are converged to about 5%, except beside narrow peaks and in dips. Those at the Fermi level are averaged over about 0.1 eV, so beside a steep edge they take in its tail.", "The rest of the states lies in shells that aren't named, such as most elements' outer s, or in no orbital, as between the atoms. Most metals' empty p shells aren't projected on, so their neighbours' counts and shares take in part of that weight.", "The d shells of Nd and Yb are wide enough to take in part of the neighbours' states, so their weight in the filled states and at the Fermi level can be too high.", "These states are calculated without spin–orbit coupling, which would split Se 4p and Yb 4f.", "The remaining notes are on the crystal's structure and ground state.", "Nd is calculated as trivalent, with its 4f electrons held in the core, so their moment and levels are left out. Its PAW file is pslibrary's, regenerated with an added f projector that was set by agreement with VASP.", "r²SCAN binds trivalent Yb too weakly, by about 0.6 eV for each Yb atom beyond its usual error, and divalent YbCl₂ by 0.4, in our tests against measurement. It also puts Yb's filled 4f levels too high, which narrows the gap of a compound of divalent Yb or closes it.", "r²SCAN+rVV10 can give a metal moments that are too large, or that the real one lacks, and can choose the wrong order."], "caution": "The crystal's structure or ground state is in some doubt; see the notes after the results.", "structure": {"cell": {"a": 4.029, "b": 13.077, "c": 9.916}, "sites": [["Nd", "4c", 0, 0.2517, 0.25], ["Yb", "4a", 0, 0, 0], ["Se", "4c", 0, 0.9129, 0.25], ["Se", "8f", 0, 0.355, 0.5657]], "relaxed_in": "r²SCAN+rVV10", "starting_structure": "a measured one from the Crystallography Open Database"}, "values": {"filled_shells": {"Nd 5d": {"electrons_per_atom": 1.8, "centre_eV": null, "lower_mark_eV": null, "upper_mark_eV": -0.9}, "Yb 5d": {"electrons_per_atom": 1.9, "centre_eV": null, "lower_mark_eV": null, "upper_mark_eV": -1.1}, "Yb 4f": {"electrons_per_atom": 13.4, "centre_eV": -1.41, "lower_mark_eV": -2.2, "upper_mark_eV": -0.7}, "Se 4p": {"electrons_per_atom": 4.6, "centre_eV": -1.99, "lower_mark_eV": -3.5, "upper_mark_eV": -0.6}}, "states_at_the_fermi_level_per_eV_per_atom": 0.31, "mean_states_per_eV_per_atom_in_ranges_from_the_fermi_level": {"−1.5 to 0 eV": 1.62, "−0.3 to 0 eV": 0.43, "0 to 0.3 eV": 0.59, "0 to 1.5 eV": 0.13}, "shares_at_the_fermi_level_percent": {"Yb 4f": 75, "Se 4p": 21, "Yb 5d": 1, "Nd 5d": 1, "the rest": 1}, "states_at_the_fermi_level_per_eV_per_atom_of_its_element": {"Nd 5d": 0.016, "Yb 5d": 0.019, "Yb 4f": 1.17, "Se 4p": 0.11}}, "ground_state": {"method": "r²SCAN+rVV10", "program": "our DFT code", "energy_above_hull_meV_per_atom": 35, "magnetic_order_without_the_4f_moments_of_Nd": "antiferromagnetic"}, "notes_on_the_results": {"notes": ["Part of Nd 5d lies far down, among the s bands, which pull its lower mark down to −9.6 eV, and can pull its centre too, which comes out at −2.68 eV, so neither is given as a value.", "Part of Yb 5d lies far down, among the s bands, which pull its lower mark down to −12.1 eV, and can pull its centre too, which comes out at −4.37 eV, so neither is given as a value.", "Within 1.5 eV of the Fermi level the density of states, per eV and atom and averaged over about 0.1 eV, is highest (3.54) at the lower end of that range. Unaveraged, it is under 0.002, as in a gap or a very light band, from about +0.54 to +1.39 eV.", "The remaining notes are on the crystal's structure and ground state.", "Two compounds that might be among its lowest competing phases, NdYb₃Se₆ (structure by analogy, space group P2_1/m, with 20 atoms in its primitive cell) and Nd₄Yb₁₁Se₂₂ (structure by analogy, space group C2/m, with 37 atoms in its primitive cell), went uncalculated, so the energy above the hull may be too low.", "With an open 4f shell on Yb, the crystal may really have a gap: in our tests r²SCAN left none in NaYbS₂, to which HSE06 gave 2.2 eV."]}, "run_times": {"this_property": ["Our DFT code, r²SCAN+rVV10 single point with density of states (20 atoms, 120 k-points, 630-point k-mesh for the density of states, spin-polarised): 5.1 min on 16 vCPUs (AMD EPYC)."]}}